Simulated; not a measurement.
{"material": "amorphous SiO₂/largely crystalline HfO₂ with an oxide layer of 75% Nb and 25% La", "family": "dipole layers between amorphous silica and largely crystalline hafnia", "design": {"dopant": "Nb", "codopant": "La", "share": 25}, "added_cations_1e14_per_cm2": {"La": 1.81, "Nb": 5.44}, "method": "Learned potentials made this structure. NEP89 quenched the two films, and PET-MAD relaxed them, and then, with every mass set to 25 u, melted the middle of the stack at 5000 K, held it at 3200 K for 4.5 ps, cooled it to 1400 K in 9 ps and then to 100 K, and relaxed it. r²SCAN at 500 eV (PAW, Γ point, dipole correction) then relaxed it for up to 12 steps, towards 0.12 eV/Å. Atoms tagged 0 stayed where the potentials put them, and those tagged 2 moved as one body. The undoped stacks' and crystalline oxides' values were calculated beforehand in the DFT code, with the same PAW files. A threshold shift is the vacuum step of a blank, which is the same stack with a layer of HfO₂, less this stack's.", "check_against_measurements": "This method missed its check: for six elements, differences between mean shifts were 0.32 V off, where 0.25 was allowed and predicting no change gives 0.44. That supports a large change's direction, and not its size. The other quantities are unchecked. No measured shift was compared for Nb.", "limits": "There is no silicon channel, gate metal or fixed charge, and the layer was put at the interface by hand. The potentials have no explicit long-range electrostatics. PET-MAD's energies favour large dipoles more than r²SCAN's do, so it probably exaggerates differences between layers. The slab's free faces can set its gap. The melt's height is fixed by an assumed volume for each oxide, which the added thickness mostly repeats.", "note": "This is one small glass. Its step scatters from glass to glass by 0.6 to 1.2 V, depending on the layer, so only the mean of many is a prediction. A state's shares are as the DFT code divides it among the atoms, and another division would give other shares.", "zero_of_the_shifts": "The blank only adds HfO₂ to HfO₂, which should shift nothing, yet its vacuum step lies 0.26 ± 0.05 V from that of the stack with no layer, for an unknown cause. So the zero of these shifts is unsure by about that much, and those from the blank were mostly more negative than the measured ones. This layer's mean shift is negative from the blank and positive from the stack with no layer, so the calculation doesn't show which way it moves a threshold.", "threshold_shift_of_all_cells_V": {"mean": -0.256, "standard_error": 0.071, "cells": 127, "mean_from_the_stack_with_no_layer": 0.009}, "r2SCAN": {"vacuum_step_hafnia_less_silica_eV": -2.073, "slab_gap_eV": 2.992, "highest_filled_state_shares": {"O": 0.95, "Si": 0.0, "Hf": 0.03, "Nb": 0.01, "La": 0.01}, "lowest_empty_state_shares": {"O": 0.31, "Si": 0.0, "Hf": 0.04, "Nb": 0.64, "La": 0.01}, "threshold_shift_V": 0.218, "largest_force_left_eV_per_angstrom": 0.089, "dopants": {"La": {"effective_coordination_number": 6.7, "oxygen_bond_angstrom": 2.473, "share_of_its_oxygens_on_Si": 0.14, "share_of_its_oxygens_on_Hf": 0.57}, "Nb": {"effective_coordination_number": 4.65, "oxygen_bond_angstrom": 1.93, "share_of_its_oxygens_on_Si": 0.15, "share_of_its_oxygens_on_Hf": 0.63}}, "Si_O_Si_bridges": 46, "oxygens_on_one_Si": 4, "O_O_bonds": 0}, "structure_from_the_learned_potentials": {"cell_angstrom": [10.5, 10.5, 30.0], "elements": "O O O O O O O O O O Si O O Si O Si O Si Si Si O O Si O Si Si O O O O O O O O O Si Si Si Si O O O O Si Si Si Si O O O O O O Si O Si Si Si O Si Si O O O Si O O O O O O O Hf O O Hf O O O Hf Hf O Hf O Hf Hf Hf Hf O Hf O O Hf O O O Hf Hf Hf O O O O O O O O O O O O Hf Hf O Hf Hf O O O Hf O O Hf O O O O O Hf O O O O O O Hf O O Hf O O O O Hf O O Nb O O O O O O O O Nb O La O O Nb O O Nb O Nb Nb O O La", "tags": "00000010100110011001011100111000000101111111001101010010101110101011111111121122221111221121212211222221111222121122121111112121212212212211222211111111111111111111111111", "positions_angstrom": [[5.554, 1.892, 6.322], [6.562, 4.452, 5.813], [10.26, 9.547, 7.759], [0.335, 1.472, 8.878], [4.855, 10.169, 7.686], [3.696, 0.195, 5.345], [9.62, 4.609, 11.653], [0.95, 10.071, 5.432], [1.396, 8.893, 12.794], [6.982, 8.707, 7.787], [5.445, 3.518, 6.616], [8.752, 3.753, 17.356], [4.737, 1.017, 11.501], [2.313, 3.588, 6.249], [0.058, 5.784, 8.024], [3.635, 6.973, 9.69], [2.645, 5.494, 12.461], [0.138, 5.9, 6.41], [1.889, 1.726, 8.481], [4.532, 7.733, 12.488], [4.656, 7.613, 8.591], [2.14, 7.039, 9.05], [0.559, 7.894, 13.808], [7.978, 3.743, 9.735], [2.177, 0.62, 5.805], [10.296, 10.442, 9.087], [7.088, 4.301, 12.132], [2.103, 0.749, 11.998], [8.707, 2.159, 11.678], [8.821, 9.131, 5.728], [3.919, 3.954, 6.158], [5.776, 3.847, 8.206], [0.394, 7.495, 6.06], [2.238, 0.575, 7.414], [6.264, 9.827, 5.546], [5.73, 10.231, 11.499], [7.304, 8.705, 6.173], [3.252, 1.595, 11.21], [0.876, 6.072, 9.382], [10.272, 6.752, 13.007], [8.864, 0.129, 9.843], [6.317, 5.738, 10.082], [3.692, 7.812, 11.087], [2.77, 4.662, 11.082], [7.601, 5.665, 6.256], [6.919, 4.729, 9.01], [8.674, 0.576, 11.409], [5.182, 9.209, 12.619], [7.612, 5.646, 7.878], [3.839, 5.406, 10.097], [9.173, 5.46, 5.809], [9.949, 0.017, 12.242], [2.057, 3.175, 7.797], [10.387, 9.056, 6.216], [0.826, 9.767, 10.195], [5.102, 0.3, 6.202], [6.731, 5.82, 11.643], [5.566, 8.991, 8.552], [1.405, 4.741, 10.177], [0.958, 10.106, 11.79], [8.36, 3.656, 11.321], [7.103, 7.134, 5.719], [5.525, 6.47, 12.419], [1.957, 2.213, 5.383], [9.594, 6.23, 11.667], [1.336, 4.87, 5.899], [5.791, 9.526, 10.047], [8.066, 6.727, 11.632], [3.193, 3.172, 11.521], [10.356, 6.832, 10.381], [2.954, 1.481, 9.638], [7.237, 0.092, 11.927], [10.212, 4.535, 16.018], [6.127, 4.221, 17.643], [6.133, 6.788, 18.963], [1.28, 7.25, 23.122], [4.815, 9.565, 20.728], [6.215, 3.846, 20.126], [8.28, 5.884, 24.598], [10.03, 4.585, 24.227], [4.782, 2.001, 23.125], [4.782, 5.881, 24.594], [1.424, 2.942, 19.186], [6.576, 1.582, 18.65], [5.631, 6.08, 16.842], [2.843, 5.794, 20.555], [6.528, 9.834, 24.224], [6.533, 4.588, 24.225], [10.389, 7.124, 18.917], [6.476, 0.334, 20.479], [6.529, 8.361, 22.832], [1.322, 1.779, 20.985], [1.279, 1.999, 23.126], [1.019, 4.608, 20.253], [1.279, 8.69, 24.647], [8.278, 0.632, 24.602], [10.075, 5.993, 20.554], [10.008, 0.475, 20.456], [10.028, 9.835, 24.225], [3.031, 3.111, 22.841], [10.03, 3.111, 22.839], [8.277, 8.691, 24.644], [4.784, 3.441, 24.652], [6.358, 5.237, 15.226], [1.288, 9.782, 20.576], [4.719, 6.728, 20.958], [4.817, 1.692, 20.845], [4.777, 0.632, 24.597], [10.03, 8.361, 22.835], [3.03, 8.362, 22.835], [8.008, 9.678, 16.482], [8.28, 7.249, 23.12], [4.798, 2.926, 18.881], [8.246, 9.86, 20.507], [4.779, 7.25, 23.12], [3.031, 4.585, 24.227], [8.165, 1.846, 20.928], [1.281, 5.88, 24.595], [2.886, 7.135, 19.112], [8.09, 3.041, 19.171], [5.087, 10.204, 16.008], [6.84, 1.754, 15.863], [6.639, 5.707, 20.561], [7.45, 7.785, 14.002], [8.281, 3.442, 24.652], [8.254, 7.032, 20.977], [10.027, 5.832, 22.64], [3.758, 5.835, 16.054], [8.28, 1.998, 23.127], [3.004, 1.695, 19.014], [1.28, 3.439, 24.655], [3.023, 0.583, 22.64], [1.593, 7.132, 14.778], [3.03, 5.834, 22.641], [10.026, 0.583, 22.642], [3.072, 0.356, 20.524], [4.78, 8.689, 24.648], [6.527, 0.583, 22.641], [7.303, 3.669, 15.841], [9.996, 2.11, 19.161], [1.277, 0.631, 24.599], [6.532, 5.833, 22.637], [6.533, 3.112, 22.838], [3.029, 9.836, 24.225], [4.586, 7.961, 17.297], [3.389, 4.225, 19.441], [2.737, 2.854, 15.751], [4.117, 2.708, 16.968], [6.196, 9.626, 18.667], [3.138, 9.563, 18.884], [1.428, 4.458, 14.963], [10.082, 8.809, 14.698], [3.827, 7.493, 13.908], [3.688, 3.779, 14.398], [10.171, 9.774, 18.752], [6.525, 0.234, 16.88], [1.251, 3.357, 17.199], [8.267, 8.299, 18.683], [7.262, 7.276, 16.786], [1.464, 8.73, 17.098], [2.921, 5.621, 14.399], [2.44, 1.149, 15.262], [9.531, 6.346, 15.881], [1.232, 8.608, 18.858], [8.982, 3.743, 14.788], [4.587, 8.233, 19.122], [8.458, 7.915, 15.366], [1.282, 7.042, 21.092], [8.547, 4.786, 19.98], [3.05, 9.198, 15.509]]}, "structure_after_r2SCAN": {"cell_angstrom": [10.5, 10.5, 30.0], "elements": "O O O O O O O O O O Si O O Si O Si O Si Si Si O O Si O Si Si O O O O O O O O O Si Si Si Si O O O O Si Si Si Si O O O O O O Si O Si Si Si O Si Si O O O Si O O O O O O O Hf O O Hf O O O Hf Hf O Hf O Hf Hf Hf Hf O Hf O O Hf O O O Hf Hf Hf O O O O O O O O O O O O Hf Hf O Hf Hf O O O Hf O O Hf O O O O O Hf O O O O O O Hf O O Hf O O O O Hf O O Nb O O O O O O O O Nb O La O O Nb O O Nb O Nb Nb O O La", "tags": "00000010100110011001011100111000000101111111001101010010101110101011111111121122221111221121212211222221111222121122121111112121212212212211222211111111111111111111111111", "positions_angstrom": [[5.554, 1.892, 6.322], [6.562, 4.452, 5.813], [10.26, 9.547, 7.759], [0.335, 1.472, 8.878], [4.855, 10.169, 7.686], [3.696, 0.195, 5.345], [9.56, 4.72, 11.718], [0.95, 10.071, 5.432], [1.305, 9.043, 12.9], [6.982, 8.707, 7.787], [5.445, 3.518, 6.616], [8.462, 4.099, 17.495], [4.726, 1.079, 11.49], [2.313, 3.588, 6.249], [0.058, 5.784, 8.024], [3.598, 7.034, 9.704], [2.541, 5.55, 12.524], [0.138, 5.9, 6.41], [1.889, 1.726, 8.481], [4.455, 7.818, 12.505], [4.656, 7.613, 8.591], [2.101, 7.092, 9.065], [0.372, 8.066, 13.856], [7.986, 3.785, 9.763], [2.177, 0.62, 5.805], [10.296, 10.442, 9.087], [7.036, 4.379, 12.148], [2.09, 0.818, 12.004], [8.678, 2.236, 11.691], [8.821, 9.131, 5.728], [3.919, 3.954, 6.158], [5.776, 3.847, 8.206], [0.394, 7.495, 6.06], [2.238, 0.575, 7.414], [6.264, 9.827, 5.546], [5.706, 10.28, 11.484], [7.304, 8.705, 6.173], [3.242, 1.66, 11.21], [0.834, 6.122, 9.392], [10.174, 6.925, 12.993], [8.858, 0.173, 9.835], [6.289, 5.746, 10.072], [3.63, 7.899, 11.091], [2.712, 4.733, 11.133], [7.601, 5.665, 6.256], [6.919, 4.729, 9.01], [8.647, 0.658, 11.385], [5.145, 9.277, 12.618], [7.612, 5.646, 7.878], [3.794, 5.481, 10.168], [9.173, 5.46, 5.809], [9.922, 0.128, 12.234], [2.057, 3.175, 7.797], [10.387, 9.056, 6.216], [0.808, 9.784, 10.226], [5.102, 0.3, 6.202], [6.654, 5.889, 11.639], [5.566, 8.991, 8.552], [1.359, 4.807, 10.215], [0.925, 10.196, 11.803], [8.327, 3.738, 11.359], [7.103, 7.134, 5.719], [5.449, 6.548, 12.422], [1.957, 2.213, 5.383], [9.509, 6.341, 11.669], [1.336, 4.87, 5.899], [5.775, 9.544, 10.047], [7.973, 6.826, 11.656], [3.15, 3.233, 11.538], [10.277, 6.882, 10.36], [2.95, 1.513, 9.644], [7.212, 0.158, 11.904], [9.961, 4.785, 16.129], [5.876, 4.491, 17.817], [5.754, 7.104, 19.109], [0.842, 7.591, 23.266], [4.409, 9.892, 20.875], [5.79, 4.187, 20.291], [7.841, 6.225, 24.742], [9.592, 4.926, 24.371], [4.344, 2.342, 23.269], [4.344, 6.222, 24.738], [1.025, 3.269, 19.325], [6.179, 1.891, 18.811], [5.373, 6.341, 16.983], [2.407, 6.123, 20.683], [6.09, 10.174, 24.368], [6.094, 4.929, 24.369], [9.976, 7.485, 19.065], [6.061, 0.674, 20.62], [6.09, 8.702, 22.976], [0.899, 2.128, 21.135], [0.841, 2.34, 23.271], [0.59, 4.97, 20.33], [0.84, 9.031, 24.792], [7.84, 0.973, 24.746], [9.655, 6.342, 20.686], [9.583, 0.833, 20.582], [9.59, 10.176, 24.369], [2.593, 3.452, 22.985], [9.592, 3.452, 22.983], [7.839, 9.032, 24.788], [4.345, 3.782, 24.796], [6.102, 5.494, 15.376], [0.862, 10.13, 20.701], [4.286, 7.089, 21.074], [4.394, 2.028, 21.002], [4.338, 0.973, 24.741], [9.592, 8.702, 22.979], [2.592, 8.703, 22.979], [7.657, 9.964, 16.62], [7.841, 7.59, 23.264], [4.401, 3.234, 19.06], [7.828, 10.214, 20.663], [4.341, 7.59, 23.265], [2.593, 4.926, 24.371], [7.747, 2.208, 21.07], [0.842, 6.221, 24.74], [2.449, 7.452, 19.24], [7.667, 3.408, 19.274], [4.784, 10.431, 16.061], [6.51, 2.04, 16.026], [6.234, 6.036, 20.713], [7.256, 7.973, 14.138], [7.843, 3.783, 24.796], [7.834, 7.379, 21.123], [9.589, 6.173, 22.784], [3.539, 6.072, 16.124], [7.842, 2.339, 23.271], [2.59, 2.0, 19.168], [0.841, 3.78, 24.799], [2.584, 0.924, 22.785], [1.406, 7.327, 14.855], [2.592, 6.175, 22.785], [9.587, 0.924, 22.786], [2.657, 0.668, 20.675], [4.341, 9.03, 24.792], [6.089, 0.924, 22.785], [7.055, 3.93, 15.969], [9.586, 2.46, 19.308], [0.839, 0.972, 24.743], [6.093, 6.174, 22.782], [6.094, 3.453, 22.982], [2.59, 10.177, 24.37], [4.217, 8.222, 17.446], [2.981, 4.535, 19.605], [2.434, 3.071, 15.886], [3.79, 2.98, 17.144], [5.771, 9.942, 18.804], [2.732, 9.867, 19.042], [1.199, 4.685, 15.081], [9.878, 8.984, 14.72], [3.684, 7.611, 13.907], [3.447, 3.944, 14.545], [9.753, 10.136, 18.871], [6.158, 0.513, 17.002], [0.937, 3.602, 17.329], [7.844, 8.633, 18.843], [7.015, 7.522, 16.931], [1.107, 9.075, 17.204], [2.728, 5.796, 14.459], [2.176, 1.356, 15.422], [9.299, 6.606, 15.969], [0.82, 8.977, 18.95], [8.74, 3.949, 14.93], [4.167, 8.525, 19.268], [8.236, 8.195, 15.502], [0.855, 7.37, 21.247], [8.12, 5.129, 20.131], [2.772, 9.381, 15.551]]}, "run_times": ["melt and quench of 2 cells with the learned potential PET-MAD, 64 runs (170 atoms): 2,543 to 5,488 s each on 4 vCPUs (AMD EPYC, Intel Xeon).", "r²SCAN relaxation, 128 runs (170 atoms): 110 to 845 s each on 16 vCPUs (AMD EPYC, Intel Xeon).", "HSE06 single point, 4 runs (170 atoms): 463 to 545 s each on 16 vCPUs (AMD EPYC)."]}